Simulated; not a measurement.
{"series": "Ni between the atoms in AlN, at each charge, as a scatterer of heat", "what_changes": "the charge", "about": "These values are gathered from the members' own records, and the series may have further members that aren't given here. A pair of members is compared in the methods that have both. The methods disagree on it if two put it in opposite orders, each by more than any stated margin, and it's otherwise too close to tell if one is within that margin. Signs are counted likewise. A percentage is null where the mean size is within the margin. Agreement between methods doesn't show that they're right.", "quantities": [{"quantity": "the thermal resistivity that 1e20 defects per cm³ add at 300 K, in m K/kW", "methods_and_checks": ["Each value is from VASP's force constants in that method, our T-matrix for one defect, and phono3py's Boltzmann equation, with our own sum over the three lowest branches. HSE06 and PBEsol take part of their force constants from r²SCAN, so the three aren't independent. Scattering by free carriers is left out, and for dopants that give them the measured added resistivity is typically four times r²SCAN's. For other impurities r²SCAN's is typically off by a factor of 1.6, either way. Both missed our pass mark of 1.5. Defects nearly always lower the conductivity, so the tally of signs says little here."], "members": [{"member": "a charge of +2", "r²SCAN": 3.78, "HSE06": 3.77, "PBEsol": 4.26}, {"member": "a charge of +1", "r²SCAN": 6.07, "HSE06": 5.99}, {"member": "a charge of 0", "r²SCAN": 3.88, "HSE06": 3.78, "PBEsol": 4.24}], "agreement": {"all methods": {"on_each_member's_sign": {"agree": 3, "disagree": 0}, "on_each_pair's_order": {"agree": 2, "disagree": 1}}, "HSE06 against r²SCAN": {"on_each_member's_sign": {"agree": 3, "disagree": 0}, "on_each_pair's_order": {"agree": 3, "disagree": 0}, "mean_difference": -0.0633, "mean_absolute_difference_as_percent_of_the_mean_size": 1.4, "mean_absolute_difference_in_changes_between_members_as_percent_of_their_mean_size": 3.9}, "PBEsol against r²SCAN": {"on_each_member's_sign": {"agree": 2, "disagree": 0}, "on_each_pair's_order": {"agree": 0, "disagree": 1}, "mean_difference": 0.42, "mean_absolute_difference_as_percent_of_the_mean_size": 11.0, "mean_absolute_difference_in_changes_between_members_as_percent_of_their_mean_size": 120.0}}}, {"quantity": "the fall in the conductivity, as a mean over directions, at 300 K with 1e20 defects per cm³, in per cent", "methods_and_checks": ["Each value is from VASP's force constants in that method, our T-matrix for one defect, and phono3py's Boltzmann equation, with our own sum over the three lowest branches. HSE06 and PBEsol take part of their force constants from r²SCAN, so the three aren't independent. Scattering by free carriers is left out, and for dopants that give them the measured added resistivity is typically four times r²SCAN's. For other impurities r²SCAN's is typically off by a factor of 1.6, either way. Both missed our pass mark of 1.5. Defects nearly always lower the conductivity, so the tally of signs says little here."], "members": [{"member": "a charge of +2", "r²SCAN": 56.1, "HSE06": 55.7, "PBEsol": 56.8}, {"member": "a charge of +1", "r²SCAN": 67.3, "HSE06": 66.7}, {"member": "a charge of 0", "r²SCAN": 56.8, "HSE06": 55.8, "PBEsol": 56.7}], "agreement": {"margin": 1.0, "all methods": {"on_each_member's_sign": {"agree": 3, "disagree": 0}, "on_each_pair's_order": {"agree": 2, "disagree": 0, "too_close_to_tell": 1}}, "HSE06 against r²SCAN": {"on_each_member's_sign": {"agree": 3, "disagree": 0}, "on_each_pair's_order": {"agree": 2, "disagree": 0, "too_close_to_tell": 1}, "mean_difference": -0.667, "mean_absolute_difference_as_percent_of_the_mean_size": 1.1, "mean_absolute_difference_in_changes_between_members_as_percent_of_their_mean_size": 5.4}, "PBEsol against r²SCAN": {"on_each_member's_sign": {"agree": 2, "disagree": 0}, "on_each_pair's_order": {"agree": 0, "disagree": 0, "too_close_to_tell": 1}, "mean_difference": 0.3, "mean_absolute_difference_as_percent_of_the_mean_size": 0.7, "mean_absolute_difference_in_changes_between_members_as_percent_of_their_mean_size": null}}}]}